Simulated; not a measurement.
{"formula": "Sc2NiPt", "space_group": "P4/mmm", "property": "Bader charges", "method": {"name": "r²SCAN, with Bader's analysis of the density", "program": "our DFT code", "known_error": "In our tests on over 100 crystals, our DFT code's and VASP's mean charges of an element differed by 0.01 e in the median, and by about 0.3 e at most, in perchlorates, where our DFT code's match a calculation with all the electrons."}, "notes": ["A Bader charge is not an oxidation state: in a salt it's usually smaller, and in an alloy it also counts how the atoms share the space.", "Our own script averages the atoms' charges, and gives any maximum of the density on a bond between two like atoms of a non-metal or metalloid to those atoms.", "Electrons between the atoms, as in an electride, count as an atom's unless the density has a maximum there.", "The values leave out spin–orbit coupling."], "caution": "The crystal's structure or ground state is in some doubt; see the notes after the results.", "structure": {"cell": {"a": 4.531, "c": 3.266}, "sites": [["Sc", "2e", 0, 0.5, 0.5], ["Ni", "1a", 0, 0, 0], ["Pt", "1c", 0.5, 0.5, 0]], "relaxed_in": "r²SCAN", "starting_structure": "a calculated one from the Open Quantum Materials Database"}, "values": {"mean_charges_e": {"Sc": 1.59, "Ni": -1.2, "Pt": -1.97}, "mean_basin_volumes_Å3": {"Sc": 10.5, "Ni": 19.9, "Pt": 26.2}}, "ground_state": {"method": "r²SCAN", "program": "our DFT code", "energy_above_hull_meV_per_atom": 12, "magnetic_order": "none"}, "notes_on_the_results": {"notes": ["The remaining notes are on the crystal's structure and ground state.", "Another structure of this formula, one from the Materials Project in space group Fm-3m, lies 11 meV per atom below the crystal."]}, "run_times": {"this_property": ["Our DFT code, r²SCAN single point with Bader charges (4 atoms, 3,146 k-points): 25 s on 4 vCPUs (AMD EPYC)."]}}